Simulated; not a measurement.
{"material": "amorphous InGaZnO₄", "defect": "interstitial F", "method": "These results are calculated by density functional theory, in the hybrid HSE06 unless a key names another functional. The film is modelled by 6 periodic cells, with no surface, which were chosen from 8 for a low energy and a wide gap. First the learned potential PET-MAD-S 1.6 quenched them from the melt at about 60 K/ps, with springs to keep hot anions from pairing. r²SCAN then aged each by keeping whichever of over 100 local disturbances lowered it, and r²SCAN+rVV10 relaxed it to zero stress. Plain r²SCAN then relaxed its atoms once more. Each site is a random hollow of a cell. The film only relaxes about the defect, and isn't melted or annealed with it, so an impurity that was there during growth may be bonded otherwise. The search can move the defect by a bond or more, and to another place at each charge. Our plane-wave PAW DFT code relaxed each charge at fixed volume and spin, first in r²SCAN (500 eV) from distorted starts and from the neighbouring charges' structures, and then in HSE06 (450 eV) from the best of those, at the k-point (¼, ¼, ¼), with Γ too for the band edges. Spin–orbit coupling and zero-point motion are left out. Charged cells have Kumagai and Oba's correction, and vertical levels that of Gake et al., both in our own code, with the film's dielectric constants from perturbation theory in r²SCAN, at Γ in one to three of its cells.", "known_error": "In our tests, mostly on vacancies, H and main-group guests in oxides and nitrides, a site's thermodynamic level in HSE06 moved by 0.05 eV in VASP at the same structures (root mean square), by 0.2 in a cell four times as large, and by 0.2 with 60% more starts, which moved a mean of six sites by 0.1. Most hardly moved, and a few by 1 eV or more. Those starts moved HSE06's vertical levels by 0.4 eV, and formation energies in both HSE06 and r²SCAN by 0.2, apart from two sites in Si₃N₄. Where we compared them, HSE06's gaps of such cells lay from about 1.5 eV under measured ones (SiO₂ and AlN) to about 1 over (Nb₂O₅), so whether a level near an edge is in a real film's gap isn't settled.", "check_against_measurements": "In HSE06, eleven vertical levels in amorphous oxides were 0.9 eV from measured absorption, photoemission and detrapping energies (root mean square), which misses our bar of 0.6, though an absorption also has the attraction that these leave out. The error in a change was 1.2 eV, against 2.1 for predicting none. HSE06's thermodynamic levels in two silicate glasses failed against redox potentials in melts: under 80% of pairs were in order, and changes were worse than predicting none. A melt compensates each charge and these cells don't, and the errors follow the defect's charge, by about 1 eV for each unit.", "definitions": "A level is the Fermi level at which two relaxed charges are equal in energy, whatever barrier lies between them. A vertical level keeps the atoms of its first charge, and has no attraction between electron and hole. Each method's edges are its own highest filled and lowest empty levels of the same cell with nothing added. They can be tail states, and they and the film's own traps can lie on the miscoordinated atoms that a fast quench leaves. U is the level at which a charge gains an electron less that at which it loses one. It is given only at sites where every carrier is on or beside the defect, so its mean needn't be the difference of the mean levels. A carrier counts as spread if under about half of it lies in a sphere of 15 atoms' volume. So small a cell can't hold a shallow, hydrogen-like state. A state with no unpaired electron is spin-restricted. Each method has its own state of each charge, which is the lowest that it found, except that one with a spread carrier has to be 0.7 eV lower to count, and one with a carrier trapped elsewhere 0.5 eV. Charges that weren't tried can be lower, as the film itself can trap further carriers. A bond is any contact within 0.45 Å of the covalent radii's sum that no third atom bridges at over 80°. Formation energies have the Fermi level at the method's own valence edge, and exchange atoms with F₂ molecules. They leave out what the glass itself gained, where undoing the defect shows a gain.", "charges_tried": ["0", "−1"], "sites": 6, "levels": [{"charges": "0/−1", "above_valence_edge_in_hse06_ev": {"mean": 1.1, "standard_deviation": 0.36, "sites": 6}, "below_conduction_edge_in_hse06_ev": {"mean": 1.59, "standard_deviation": 0.32, "sites": 6}, "above_valence_edge_by_site_in_hse06_ev": [1.71, 0.98, 0.7, 1.33, 0.9, 1.01], "above_valence_edge_where_all_carriers_are_on_or_beside_the_defect_in_hse06_ev": {"mean": 1.34, "standard_deviation": 0.36, "sites": 3}, "above_valence_edge_in_r2scan_ev": {"mean": 0.34, "standard_deviation": 0.31, "sites": 6}, "notes_on_hse06": ["At 3 of the 6 sites the spin changes on the atoms beside the F, and hardly on the F itself.", "At 3 of the 6 sites a carrier lies mainly on the film's atoms beyond the defect's first neighbours at charge 0, in a trap that the film has anyway or that the defect made."]}], "vertical_levels": [{"from_charge": "0", "to_charge": "−1", "above_valence_edge_in_hse06_ev": {"mean": 3.18, "standard_deviation": 0.24, "sites": 3}, "below_conduction_edge_in_hse06_ev": {"mean": -0.46, "standard_deviation": 0.17, "sites": 3}, "above_valence_edge_by_site_in_hse06_ev": [3.42, 2.95, null, 3.17, null, null], "notes_on_hse06": ["At 3 of the 6 sites it lies within the conduction band.", "At 3 of the 6 sites there is no value, as a carrier lay away from the defect, the orbital nearest the gap wasn't the defect's, the changed state wasn't found on it, or a calculation failed. The mean leaves such sites out."]}], "states_in_hse06": [{"charge": "0", "sites_by_where_its_carriers_lie": {"on or beside the defect": 3, "some trapped elsewhere in the film": 3}, "sites_where_it_is_the_lowest_of_the_charges_tried_somewhere_in_the_gap": 6, "sites_by_unpaired_electrons": {"1": 6}, "sites_by_element_with_most_spin": {"O": 6}, "the_guests_spin_and_bonds_are_of": "the 3 of these sites with no carrier elsewhere", "spin_on_the_added_F_where_the_state_has_unpaired_electrons": {"mean": 0.05, "standard_deviation": 0.03, "sites": 3}, "bonds_of_the_added_F": {"Zn": {"mean_number": 1.0, "mean_length_angstrom": 2.09}, "Ga": {"mean_number": 0.7, "mean_length_angstrom": 2.02}, "In": {"mean_number": 0.3, "mean_length_angstrom": 2.09}}, "formation_energy_in_hse06_ev": {"mean": -0.79, "standard_deviation": 0.51, "sites": 6}, "formation_energy_in_r2scan_ev": {"mean": -1.22, "standard_deviation": 0.44, "sites": 6}}, {"charge": "−1", "sites_where_it_is_the_lowest_of_the_charges_tried_somewhere_in_the_gap": 6, "sites_by_unpaired_electrons": {"0": 6}, "bonds_of_the_added_F": {"Zn": {"mean_number": 1.0, "mean_length_angstrom": 2.12}, "In": {"mean_number": 0.8, "mean_length_angstrom": 2.17}, "Ga": {"mean_number": 0.5, "mean_length_angstrom": 2.09}}, "formation_energy_in_hse06_ev": {"mean": 0.31, "standard_deviation": 0.58, "sites": 6}, "formation_energy_in_r2scan_ev": {"mean": -0.88, "standard_deviation": 0.55, "sites": 6}}], "film": {"cells": 6, "atoms_in_a_cell": {"Ga": 15, "In": 15, "O": 60, "Zn": 15}, "atoms_of_all_its_cells_by_number_of_bonds_in_r2scan": {"Ga": {"4": 48, "5": 37, "6": 5}, "In": {"5": 43, "6": 47}, "O": {"2": 1, "3": 147, "4": 210, "5": 2}, "Zn": {"3": 1, "4": 60, "5": 28, "6": 1}}, "density_in_r2scan_rvv10_g_per_cm3": 6.09, "static_dielectric_constant_in_r2scan": 12.78, "electronic_dielectric_constant_in_r2scan": 4.14, "gap_in_hse06_ev": 2.69, "gap_in_r2scan_ev": 1.5, "cells_found_to_trap_one_hole_stably_with_nothing_added_in_hse06": "6 of 6", "level_of_that_hole_above_valence_edge_in_hse06_ev": {"mean": 0.62, "standard_deviation": 0.11, "sites": 6}, "cells_found_to_trap_one_electron_stably_with_nothing_added_in_hse06": "0 of 6"}, "run_times": ["a batch of r²SCAN relaxations in our DFT code, 56 runs (105 to 106 atoms): 16 to 1,239 s each on 16 vCPUs (AMD EPYC).", "a batch of r²SCAN single points in our DFT code, 6 runs (105 atoms): 10 to 14 s each on 16 vCPUs (AMD EPYC).", "a batch of HSE06 relaxations in our DFT code, 26 runs (2 to 106 atoms): 12 to 1,924 s each on 16 vCPUs (AMD EPYC).", "a batch of HSE06 single points in our DFT code, 9 runs (105 to 106 atoms): 35 to 400 s each on 16 vCPUs (AMD EPYC)."]}